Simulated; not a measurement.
{"formula": "Ca2ScTaO6", "space_group": "P2_1/m", "property": "surface energy and band edges", "of": {"face": "(1 0 0)", "terminations": ["2 O, with O at 0.51 Å beneath it as cut", "2 O, with O at 0.61 Å beneath it as cut"]}, "method": {"name": "r²SCAN on a slab", "program": "dft"}, "notes": ["The cut breaks 13.5 Ca–O (2.28 to 2.67 Å), 4.5 Sc–O (2.13 Å) and 4.5 Ta–O (1.97 Å) bonds per nm², for the two new faces together.", "The slab's two sides differ, so its energy and stress are their means, and any pair of numbers is in the order of the terminations.", "The slab is bare and stoichiometric. A learned potential (PET-OMat) chose its cut.", "The values leave out spin–orbit coupling.", "The remaining notes are on the crystal's structure and ground state.", "In a wide-gap oxide of Ti, V, Nb, Ta, Mo or W, the gap in r²SCAN is typically 0 to 15% below the measured edge of absorption, by our tests."], "caution": "Some of these results are doubtful; see the notes after them.", "values": {"mean_surface_energy_J_per_m2": null, "ionisation_energy_eV": null, "electron_affinity_eV": null}, "structure": {"cell": {"a": 5.5, "b": 7.823, "c": 5.678, "beta": 90.21}, "sites": [["Ca", "2e", 0.0137, 0.25, 0.4396], ["Ca", "2e", 0.4945, 0.25, 0.9561], ["Sc", "2a", 0, 0, 0], ["Ta", "2d", 0.5, 0, 0.5], ["O", "2e", 0.5955, 0.25, 0.5306], ["O", "2e", 0.9008, 0.25, 0.0382], ["O", "4f", 0.2103, 0.0503, 0.6904], ["O", "4f", 0.3115, 0.0505, 0.2121]], "relaxed_in": "r²SCAN", "starting_structure": "a calculated one from the Open Quantum Materials Database", "slab": {"atoms": 60, "thickness_A": 16.5, "surface_cell": {"a": 5.68, "b": 7.82, "gamma": 90.0}}}, "ground_state": {"method": "r²SCAN", "program": "dft", "energy_above_hull_meV_per_atom": 23, "magnetic_order": "none"}, "notes_on_the_results": {"notes": ["As cut, the slab has an electric field inside, from a polar cut or from charge that passes between its sides, and it wasn't relaxed. Another termination of this face needn't have one. Such a field tilts a slab's levels, and makes its energy depend on its thickness. So its figures are unreliable, and none is given as a value.", "The remaining notes are on the crystal's structure and ground state.", "The crystal lies 23 meV per atom above another structure of this formula, one from the Materials Project in space group P2_1/c."], "on_the_method": {"known_error": "None applies, since it gives no value."}}, "run_times": {"this_property": ["The learned potential PET-OMat, first guess at the structure, which DFT may not use (20 atoms): 10 s on 4 vCPUs (AMD EPYC).", "The learned potential PET-OMat, screening and relaxations of candidate slabs, 4 runs (at most 128 atoms): from 2.5 min (1 face) to 14 min (13 faces) on 16 vCPUs, summing to 22 min.", "r²SCAN relaxation in a fixed cell, 4 runs (9 k-points, cell with vacuum): from 32 s (40 atoms, 6 steps) to 2.1 min (100 atoms, 7 steps) on 16 vCPUs (Intel Xeon), summing to 4.8 min.", "r²SCAN single point, 18 runs: from 9 s (40 atoms, 9 k-points, cell with vacuum) to 9.0 min (120 atoms, 36 k-points, cell with vacuum) on 16 vCPUs, summing to 27 min.", "r²SCAN single point, 5 runs: from 15 s (20 atoms, 60 k-points) to 55 s (60 atoms, 4 k-points, cell with vacuum) on 4 vCPUs (Intel Xeon), summing to 2.2 min.", "r²SCAN single point with band energies, 2 runs (cell with vacuum): 67 s (60 atoms, 16 k-points, bands at 38 k-points) and 2.0 min (100 atoms, 9 k-points, bands at 16 k-points) on 16 vCPUs (Intel Xeon).", "r²SCAN single point with band energies, 2 runs (20 atoms, bands at 1 k-point): 12 s (24 k-points) and 14 s (36 k-points) on 4 vCPUs (Intel Xeon).", "HSE06 single point with band energies (20 atoms, 24 k-points, bands at 4 k-points): 56 s on 16 vCPUs (Intel Xeon).", "HSE06 single point, 2 runs (cell with vacuum): 63 s (40 atoms, 9 k-points) and 2.9 min (60 atoms, 4 k-points) on 16 vCPUs (Intel Xeon).", "Together these used 17 vCPU-hours.", "These runs were for 6 cuts of its faces together."]}}